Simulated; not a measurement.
{"series": "A molecule breaks one of a surface atom's bonds (the etchant: ClF; the proton's relay: none; the surface: Si(100)-(2×1), with one F on each dimer atom; the site: 1; the atom's end groups: F; the atom's bonds to the solid: 3; the kind of bond: one to the solid)", "what_changes": "the bond", "about": "These values are gathered from the members' own records, and the series may have further members that aren't given here. A pair of members is compared in the methods that have both. The methods disagree on it if two put it in opposite orders, each by more than any stated margin, and it's otherwise too close to tell if one is within that margin. Signs are counted likewise. A percentage is null where the mean size is within the margin. Agreement between methods doesn't show that they're right.", "quantities": [{"quantity": "the barrier from the lowest earlier minimum on the surface to the saddle, in eV", "methods_and_checks": ["Plane-wave PAW DFT on slabs in VASP 6.6.1, with no zero-point terms. A learned potential proposed the structures, r²SCAN+rVV10 converged them, and any other method is a single point on those. Where 17 saddles from the same search were set against experiments, mostly for small molecules on silicon and metals, r²SCAN+rVV10's energy from the gas was off by 0.38 eV on average (70% of their mean size), and too low in 16. Against seven measured activation energies of eliminations from silanes, halodisilanes and germanes in the gas, r²SCAN+rVV10 with zero-point terms was off by 0.18 eV on average (8%), and missed our mark on the changes between like reactions (0.28 eV off, or about 100% of their mean size). On those molecules ωB97M-V (7%) and CCSD(T) (5%) met our marks. The highest step of one atom's removal didn't predict the measured activation energies of eight whole etches of Si and SiO₂, and missed our mark. Three of those, all by halogens or their atoms, had a stage for which no path to a stable product was found, and the other five were off by 0.8 eV on average (about 80%). These checks, and any counts of repeated searches, are from calculations in our DFT code, another code. The quickest 26 of 28 steps that were searched afresh in both codes had the same sort of outcome, though in one a search found only a part of the path. Their r²SCAN+rVV10 barriers and other energies differed by a mean 0.018 eV (under 2%), and by at most 0.05 eV but for two reaction energies (0.13 and 0.28 eV), whose searches probably found different products. The other 2 weren't compared. RPBE has no dispersion term, so can put a state that dispersion binds, as it does a large adsorbed molecule, far too high. The methods' agreement is therefore also counted without it. A value “on a cluster” is a hybrid's on the slab, corrected to the named method on a cluster that is cut from it, and so isn't independent of that hybrid's."], "members": [{"member": "to *Si (a back bond)", "note": "Its own record lists a doubt.", "r²SCAN+rVV10": 0.39, "HSE06-D3(BJ)": 0.7, "rev-vdW-DF2": 0.24, "RPBE": 0.47, "ωB97M-V on a cluster": 0.98}, {"member": "to *SiF (a dimer bond)", "note": "Its own record lists a doubt. A search for the etchant's first reaction there has a record of its own. Its path was found by leading the etchant in along one line, and a free one may react elsewhere first. Its molecule's second half binds only later, and may well land elsewhere.", "r²SCAN+rVV10": 0.32, "HSE06-D3(BJ)": 0.4, "rev-vdW-DF2": 0.28, "RPBE": 0.37, "ωB97M-V on a cluster": 0.47}], "agreement": {"margin": 0.03, "all methods but RPBE and ωB97M-V on a cluster": {"on_each_member's_sign": {"agree": 2, "disagree": 0}, "on_each_pair's_order": {"agree": 0, "disagree": 1}}, "all methods": {"on_each_member's_sign": {"agree": 2, "disagree": 0}, "on_each_pair's_order": {"agree": 0, "disagree": 1}}, "HSE06-D3(BJ) against r²SCAN+rVV10": {"on_each_member's_sign": {"agree": 2, "disagree": 0}, "on_each_pair's_order": {"agree": 1, "disagree": 0}, "mean_difference": 0.195, "mean_absolute_difference_as_percent_of_the_mean_size": 54.9, "mean_absolute_difference_in_changes_between_members_as_percent_of_their_mean_size": 328.6}, "rev-vdW-DF2 against r²SCAN+rVV10": {"on_each_member's_sign": {"agree": 2, "disagree": 0}, "on_each_pair's_order": {"agree": 0, "disagree": 1}, "mean_difference": -0.095, "mean_absolute_difference_as_percent_of_the_mean_size": 26.8, "mean_absolute_difference_in_changes_between_members_as_percent_of_their_mean_size": 157.1}, "RPBE against r²SCAN+rVV10": {"on_each_member's_sign": {"agree": 2, "disagree": 0}, "on_each_pair's_order": {"agree": 1, "disagree": 0}, "mean_difference": 0.065, "mean_absolute_difference_as_percent_of_the_mean_size": 18.3, "mean_absolute_difference_in_changes_between_members_as_percent_of_their_mean_size": 42.9}, "ωB97M-V on a cluster against r²SCAN+rVV10": {"on_each_member's_sign": {"agree": 2, "disagree": 0}, "on_each_pair's_order": {"agree": 1, "disagree": 0}, "mean_difference": 0.37, "mean_absolute_difference_as_percent_of_the_mean_size": 104.2, "mean_absolute_difference_in_changes_between_members_as_percent_of_their_mean_size": 628.6}}}, {"quantity": "the largest rise on the whole way from the reactants to the products, any desorption included, in eV", "methods_and_checks": ["Plane-wave PAW DFT on slabs in VASP 6.6.1, with no zero-point terms. A learned potential proposed the structures, r²SCAN+rVV10 converged them, and any other method is a single point on those. Where 17 saddles from the same search were set against experiments, mostly for small molecules on silicon and metals, r²SCAN+rVV10's energy from the gas was off by 0.38 eV on average (70% of their mean size), and too low in 16. Against seven measured activation energies of eliminations from silanes, halodisilanes and germanes in the gas, r²SCAN+rVV10 with zero-point terms was off by 0.18 eV on average (8%), and missed our mark on the changes between like reactions (0.28 eV off, or about 100% of their mean size). On those molecules ωB97M-V (7%) and CCSD(T) (5%) met our marks. The highest step of one atom's removal didn't predict the measured activation energies of eight whole etches of Si and SiO₂, and missed our mark. Three of those, all by halogens or their atoms, had a stage for which no path to a stable product was found, and the other five were off by 0.8 eV on average (about 80%). These checks, and any counts of repeated searches, are from calculations in our DFT code, another code. The quickest 26 of 28 steps that were searched afresh in both codes had the same sort of outcome, though in one a search found only a part of the path. Their r²SCAN+rVV10 barriers and other energies differed by a mean 0.018 eV (under 2%), and by at most 0.05 eV but for two reaction energies (0.13 and 0.28 eV), whose searches probably found different products. The other 2 weren't compared. RPBE has no dispersion term, so can put a state that dispersion binds, as it does a large adsorbed molecule, far too high. The methods' agreement is therefore also counted without it. A value “on a cluster” is a hybrid's on the slab, corrected to the named method on a cluster that is cut from it, and so isn't independent of that hybrid's."], "members": [{"member": "to *Si (a back bond)", "note": "Its own record lists a doubt.", "r²SCAN+rVV10": 0.39, "HSE06-D3(BJ)": 0.7, "rev-vdW-DF2": 0.24, "RPBE": 0.65, "ωB97M-V on a cluster": 0.98}, {"member": "to *SiF (a dimer bond)", "note": "Its own record lists a doubt. A search for the etchant's first reaction there has a record of its own. Its path was found by leading the etchant in along one line, and a free one may react elsewhere first. Its molecule's second half binds only later, and may well land elsewhere.", "r²SCAN+rVV10": 0.32, "HSE06-D3(BJ)": 0.4, "rev-vdW-DF2": 0.28, "RPBE": 0.56, "ωB97M-V on a cluster": 0.47}], "agreement": {"margin": 0.03, "all methods but RPBE and ωB97M-V on a cluster": {"on_each_member's_sign": {"agree": 2, "disagree": 0}, "on_each_pair's_order": {"agree": 0, "disagree": 1}}, "all methods": {"on_each_member's_sign": {"agree": 2, "disagree": 0}, "on_each_pair's_order": {"agree": 0, "disagree": 1}}, "HSE06-D3(BJ) against r²SCAN+rVV10": {"on_each_member's_sign": {"agree": 2, "disagree": 0}, "on_each_pair's_order": {"agree": 1, "disagree": 0}, "mean_difference": 0.195, "mean_absolute_difference_as_percent_of_the_mean_size": 54.9, "mean_absolute_difference_in_changes_between_members_as_percent_of_their_mean_size": 328.6}, "rev-vdW-DF2 against r²SCAN+rVV10": {"on_each_member's_sign": {"agree": 2, "disagree": 0}, "on_each_pair's_order": {"agree": 0, "disagree": 1}, "mean_difference": -0.095, "mean_absolute_difference_as_percent_of_the_mean_size": 26.8, "mean_absolute_difference_in_changes_between_members_as_percent_of_their_mean_size": 157.1}, "RPBE against r²SCAN+rVV10": {"on_each_member's_sign": {"agree": 2, "disagree": 0}, "on_each_pair's_order": {"agree": 1, "disagree": 0}, "mean_difference": 0.25, "mean_absolute_difference_as_percent_of_the_mean_size": 70.4, "mean_absolute_difference_in_changes_between_members_as_percent_of_their_mean_size": 28.6}, "ωB97M-V on a cluster against r²SCAN+rVV10": {"on_each_member's_sign": {"agree": 2, "disagree": 0}, "on_each_pair's_order": {"agree": 1, "disagree": 0}, "mean_difference": 0.37, "mean_absolute_difference_as_percent_of_the_mean_size": 104.2, "mean_absolute_difference_in_changes_between_members_as_percent_of_their_mean_size": 628.6}}}, {"quantity": "the saddle's energy from the gas, in eV", "methods_and_checks": ["Plane-wave PAW DFT on slabs in VASP 6.6.1, with no zero-point terms. A learned potential proposed the structures, r²SCAN+rVV10 converged them, and any other method is a single point on those. Where 17 saddles from the same search were set against experiments, mostly for small molecules on silicon and metals, r²SCAN+rVV10's energy from the gas was off by 0.38 eV on average (70% of their mean size), and too low in 16. Against seven measured activation energies of eliminations from silanes, halodisilanes and germanes in the gas, r²SCAN+rVV10 with zero-point terms was off by 0.18 eV on average (8%), and missed our mark on the changes between like reactions (0.28 eV off, or about 100% of their mean size). On those molecules ωB97M-V (7%) and CCSD(T) (5%) met our marks. The highest step of one atom's removal didn't predict the measured activation energies of eight whole etches of Si and SiO₂, and missed our mark. Three of those, all by halogens or their atoms, had a stage for which no path to a stable product was found, and the other five were off by 0.8 eV on average (about 80%). These checks, and any counts of repeated searches, are from calculations in our DFT code, another code. The quickest 26 of 28 steps that were searched afresh in both codes had the same sort of outcome, though in one a search found only a part of the path. Their r²SCAN+rVV10 barriers and other energies differed by a mean 0.018 eV (under 2%), and by at most 0.05 eV but for two reaction energies (0.13 and 0.28 eV), whose searches probably found different products. The other 2 weren't compared. RPBE has no dispersion term, so can put a state that dispersion binds, as it does a large adsorbed molecule, far too high. The methods' agreement is therefore also counted without it. A value “on a cluster” is a hybrid's on the slab, corrected to the named method on a cluster that is cut from it, and so isn't independent of that hybrid's."], "members": [{"member": "to *Si (a back bond)", "note": "Its own record lists a doubt.", "r²SCAN+rVV10": 0.07, "HSE06-D3(BJ)": 0.47, "rev-vdW-DF2": -0.02, "RPBE": 0.65, "ωB97M-V on a cluster": 0.73}, {"member": "to *SiF (a dimer bond)", "note": "Its own record lists a doubt. A search for the etchant's first reaction there has a record of its own. Its path was found by leading the etchant in along one line, and a free one may react elsewhere first. Its molecule's second half binds only later, and may well land elsewhere.", "r²SCAN+rVV10": 0.0, "HSE06-D3(BJ)": 0.17, "rev-vdW-DF2": 0.02, "RPBE": 0.56, "ωB97M-V on a cluster": 0.24}], "agreement": {"margin": 0.03, "all methods but RPBE and ωB97M-V on a cluster": {"on_each_member's_sign": {"agree": 0, "disagree": 0, "too_close_to_tell": 2}, "on_each_pair's_order": {"agree": 0, "disagree": 1}}, "all methods": {"on_each_member's_sign": {"agree": 0, "disagree": 0, "too_close_to_tell": 2}, "on_each_pair's_order": {"agree": 0, "disagree": 1}}, "HSE06-D3(BJ) against r²SCAN+rVV10": {"on_each_member's_sign": {"agree": 1, "disagree": 0, "too_close_to_tell": 1}, "on_each_pair's_order": {"agree": 1, "disagree": 0}, "mean_difference": 0.285, "mean_absolute_difference_as_percent_of_the_mean_size": 814.3, "mean_absolute_difference_in_changes_between_members_as_percent_of_their_mean_size": 328.6}, "rev-vdW-DF2 against r²SCAN+rVV10": {"on_each_member's_sign": {"agree": 0, "disagree": 0, "too_close_to_tell": 2}, "on_each_pair's_order": {"agree": 0, "disagree": 1}, "mean_difference": -0.035, "mean_absolute_difference_as_percent_of_the_mean_size": 157.1, "mean_absolute_difference_in_changes_between_members_as_percent_of_their_mean_size": 157.1}, "RPBE against r²SCAN+rVV10": {"on_each_member's_sign": {"agree": 1, "disagree": 0, "too_close_to_tell": 1}, "on_each_pair's_order": {"agree": 1, "disagree": 0}, "mean_difference": 0.57, "mean_absolute_difference_as_percent_of_the_mean_size": 1628.6, "mean_absolute_difference_in_changes_between_members_as_percent_of_their_mean_size": 28.6}, "ωB97M-V on a cluster against r²SCAN+rVV10": {"on_each_member's_sign": {"agree": 1, "disagree": 0, "too_close_to_tell": 1}, "on_each_pair's_order": {"agree": 1, "disagree": 0}, "mean_difference": 0.45, "mean_absolute_difference_as_percent_of_the_mean_size": 1285.7, "mean_absolute_difference_in_changes_between_members_as_percent_of_their_mean_size": 600.0}}}, {"quantity": "the adsorption energy, in eV", "methods_and_checks": ["Plane-wave PAW DFT on slabs in VASP 6.6.1, with no zero-point terms. A learned potential proposed the structures, r²SCAN+rVV10 converged them, and any other method is a single point on those. Where 17 saddles from the same search were set against experiments, mostly for small molecules on silicon and metals, r²SCAN+rVV10's energy from the gas was off by 0.38 eV on average (70% of their mean size), and too low in 16. Against seven measured activation energies of eliminations from silanes, halodisilanes and germanes in the gas, r²SCAN+rVV10 with zero-point terms was off by 0.18 eV on average (8%), and missed our mark on the changes between like reactions (0.28 eV off, or about 100% of their mean size). On those molecules ωB97M-V (7%) and CCSD(T) (5%) met our marks. The highest step of one atom's removal didn't predict the measured activation energies of eight whole etches of Si and SiO₂, and missed our mark. Three of those, all by halogens or their atoms, had a stage for which no path to a stable product was found, and the other five were off by 0.8 eV on average (about 80%). These checks, and any counts of repeated searches, are from calculations in our DFT code, another code. The quickest 26 of 28 steps that were searched afresh in both codes had the same sort of outcome, though in one a search found only a part of the path. Their r²SCAN+rVV10 barriers and other energies differed by a mean 0.018 eV (under 2%), and by at most 0.05 eV but for two reaction energies (0.13 and 0.28 eV), whose searches probably found different products. The other 2 weren't compared. RPBE has no dispersion term, so can put a state that dispersion binds, as it does a large adsorbed molecule, far too high. The methods' agreement is therefore also counted without it. A value “on a cluster” is a hybrid's on the slab, corrected to the named method on a cluster that is cut from it, and so isn't independent of that hybrid's."], "members": [{"member": "to *Si (a back bond)", "note": "Its own record lists a doubt.", "r²SCAN+rVV10": -0.32, "HSE06-D3(BJ)": -0.23, "rev-vdW-DF2": -0.26, "RPBE": 0.18, "ωB97M-V on a cluster": -0.25}, {"member": "to *SiF (a dimer bond)", "note": "Its own record lists a doubt. A search for the etchant's first reaction there has a record of its own.", "r²SCAN+rVV10": -0.32, "HSE06-D3(BJ)": -0.23, "rev-vdW-DF2": -0.26, "RPBE": 0.18, "ωB97M-V on a cluster": -0.24}], "agreement": {"margin": 0.03, "all methods but RPBE and ωB97M-V on a cluster": {"on_each_member's_sign": {"agree": 2, "disagree": 0}, "on_each_pair's_order": {"agree": 0, "disagree": 0, "too_close_to_tell": 1}}, "all methods": {"on_each_member's_sign": {"agree": 0, "disagree": 2}, "on_each_pair's_order": {"agree": 0, "disagree": 0, "too_close_to_tell": 1}}, "HSE06-D3(BJ) against r²SCAN+rVV10": {"on_each_member's_sign": {"agree": 2, "disagree": 0}, "on_each_pair's_order": {"agree": 0, "disagree": 0, "too_close_to_tell": 1}, "mean_difference": 0.09, "mean_absolute_difference_as_percent_of_the_mean_size": 28.1, "mean_absolute_difference_in_changes_between_members_as_percent_of_their_mean_size": null}, "rev-vdW-DF2 against r²SCAN+rVV10": {"on_each_member's_sign": {"agree": 2, "disagree": 0}, "on_each_pair's_order": {"agree": 0, "disagree": 0, "too_close_to_tell": 1}, "mean_difference": 0.06, "mean_absolute_difference_as_percent_of_the_mean_size": 18.8, "mean_absolute_difference_in_changes_between_members_as_percent_of_their_mean_size": null}, "RPBE against r²SCAN+rVV10": {"on_each_member's_sign": {"agree": 0, "disagree": 2}, "on_each_pair's_order": {"agree": 0, "disagree": 0, "too_close_to_tell": 1}, "mean_difference": 0.5, "mean_absolute_difference_as_percent_of_the_mean_size": 156.2, "mean_absolute_difference_in_changes_between_members_as_percent_of_their_mean_size": null}, "ωB97M-V on a cluster against r²SCAN+rVV10": {"on_each_member's_sign": {"agree": 2, "disagree": 0}, "on_each_pair's_order": {"agree": 0, "disagree": 0, "too_close_to_tell": 1}, "mean_difference": 0.075, "mean_absolute_difference_as_percent_of_the_mean_size": 23.4, "mean_absolute_difference_in_changes_between_members_as_percent_of_their_mean_size": null}}}, {"quantity": "the reaction energy, in eV", "methods_and_checks": ["Plane-wave PAW DFT on slabs in VASP 6.6.1, with no zero-point terms. A learned potential proposed the structures, r²SCAN+rVV10 converged them, and any other method is a single point on those. Where 17 saddles from the same search were set against experiments, mostly for small molecules on silicon and metals, r²SCAN+rVV10's energy from the gas was off by 0.38 eV on average (70% of their mean size), and too low in 16. Against seven measured activation energies of eliminations from silanes, halodisilanes and germanes in the gas, r²SCAN+rVV10 with zero-point terms was off by 0.18 eV on average (8%), and missed our mark on the changes between like reactions (0.28 eV off, or about 100% of their mean size). On those molecules ωB97M-V (7%) and CCSD(T) (5%) met our marks. The highest step of one atom's removal didn't predict the measured activation energies of eight whole etches of Si and SiO₂, and missed our mark. Three of those, all by halogens or their atoms, had a stage for which no path to a stable product was found, and the other five were off by 0.8 eV on average (about 80%). These checks, and any counts of repeated searches, are from calculations in our DFT code, another code. The quickest 26 of 28 steps that were searched afresh in both codes had the same sort of outcome, though in one a search found only a part of the path. Their r²SCAN+rVV10 barriers and other energies differed by a mean 0.018 eV (under 2%), and by at most 0.05 eV but for two reaction energies (0.13 and 0.28 eV), whose searches probably found different products. The other 2 weren't compared. RPBE has no dispersion term, so can put a state that dispersion binds, as it does a large adsorbed molecule, far too high. The methods' agreement is therefore also counted without it. A value “on a cluster” is a hybrid's on the slab, corrected to the named method on a cluster that is cut from it, and so isn't independent of that hybrid's."], "members": [{"member": "to *Si (a back bond)", "note": "Its own record lists a doubt.", "r²SCAN+rVV10": -4.05, "HSE06-D3(BJ)": -3.78, "rev-vdW-DF2": -3.73, "RPBE": -2.87, "ωB97M-V on a cluster": -3.98}, {"member": "to *SiF (a dimer bond)", "note": "Its own record lists a doubt. A search for the etchant's first reaction there has a record of its own.", "r²SCAN+rVV10": -5.64, "HSE06-D3(BJ)": -5.36, "rev-vdW-DF2": -5.14, "RPBE": -4.38, "ωB97M-V on a cluster": -5.55}], "agreement": {"margin": 0.03, "all methods but RPBE and ωB97M-V on a cluster": {"on_each_member's_sign": {"agree": 2, "disagree": 0}, "on_each_pair's_order": {"agree": 1, "disagree": 0}}, "all methods": {"on_each_member's_sign": {"agree": 2, "disagree": 0}, "on_each_pair's_order": {"agree": 1, "disagree": 0}}, "HSE06-D3(BJ) against r²SCAN+rVV10": {"on_each_member's_sign": {"agree": 2, "disagree": 0}, "on_each_pair's_order": {"agree": 1, "disagree": 0}, "mean_difference": 0.275, "mean_absolute_difference_as_percent_of_the_mean_size": 5.7, "mean_absolute_difference_in_changes_between_members_as_percent_of_their_mean_size": 0.6}, "rev-vdW-DF2 against r²SCAN+rVV10": {"on_each_member's_sign": {"agree": 2, "disagree": 0}, "on_each_pair's_order": {"agree": 1, "disagree": 0}, "mean_difference": 0.41, "mean_absolute_difference_as_percent_of_the_mean_size": 8.5, "mean_absolute_difference_in_changes_between_members_as_percent_of_their_mean_size": 11.3}, "RPBE against r²SCAN+rVV10": {"on_each_member's_sign": {"agree": 2, "disagree": 0}, "on_each_pair's_order": {"agree": 1, "disagree": 0}, "mean_difference": 1.22, "mean_absolute_difference_as_percent_of_the_mean_size": 25.2, "mean_absolute_difference_in_changes_between_members_as_percent_of_their_mean_size": 5.0}, "ωB97M-V on a cluster against r²SCAN+rVV10": {"on_each_member's_sign": {"agree": 2, "disagree": 0}, "on_each_pair's_order": {"agree": 1, "disagree": 0}, "mean_difference": 0.08, "mean_absolute_difference_as_percent_of_the_mean_size": 1.7, "mean_absolute_difference_in_changes_between_members_as_percent_of_their_mean_size": 1.3}}}]}